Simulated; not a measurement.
{"formula": "Y2CoPdAl4", "space_group": "Amm2", "property": "plasma frequency and Fermi velocity", "method": {"name": "r²SCAN", "program": "The DFT code and BoltzTraP2 26.3.1", "known_error": "In our tests on 28 metals, its plasma frequencies missed the measured ones by 13% in the median and were mostly too high, most of all in the magnets Fe and FeSn, at 1.7 and 2.6 times the measured."}, "notes": ["BoltzTraP2 interpolated the bands from 630 irreducible k-points. The sums over the Fermi surface are at 300 K, without spin–orbit coupling. The plasma frequency is Drude's, unscreened. All electrons are taken to have one mean free path λ, which isn't calculated. Correlations that make electrons heavier are left out.", "The remaining notes are on the crystal's structure and ground state.", "r²SCAN puts the magnetic metals Cr, Fe and Co too low in energy beside many of their compounds, so one that has been made can seem unstable, most of all where that element is among its competing phases."], "values": {"plasma_frequency_eV": 3.61, "rms_fermi_velocity_1e5_m_per_s": 3.87, "resistivity_times_mean_free_path_1e-16_ohm_m2": 15.8, "lowest_plasma_frequency_eV": 2.82, "highest_plasma_frequency_eV": 4.42, "resistivity_times_mean_free_path_along_best_axis_1e-16_ohm_m2": 11.2, "resistivity_times_mean_free_path_along_worst_axis_1e-16_ohm_m2": 23.2}, "structure": {"cell": {"a": 7.005, "b": 4.105, "c": 10.279}, "sites": [["Y", "2a", 0, 0, 0], ["Y", "2b", 0.5, 0, 0.1206], ["Co", "2a", 0, 0, 0.2715], ["Pd", "2b", 0.5, 0, 0.8425], ["Al", "4c", 0.1856, 0, 0.7174], ["Al", "4c", 0.2938, 0, 0.398]], "relaxed_in": "r²SCAN", "starting_structure": "a calculated one from the Open Quantum Materials Database"}, "ground_state": {"method": "r²SCAN", "program": "dft", "energy_above_hull_meV_per_atom": 46, "magnetic_order": "none"}, "notes_on_the_results": {"notes": ["The plasma frequency is 4.42 eV along b, 3.43 along c and 2.82 along a, with a root mean square of 3.61. On their own k-mesh, these sums have 0.62 states per eV and atom at the Fermi level.", "The resistivity times λ is 11.2 × 10⁻¹⁶ Ω m² along b, 17.2 along c and 23.2 along a, with a harmonic mean of 15.8."]}, "run_times": {"this_property": ["r²SCAN single point with band energies (8 atoms, 288 k-points, bands at 102 k-points): 24 s on 4 vCPUs (AMD EPYC).", "r²SCAN single point with band energies, 4 runs (8 atoms, 288 k-points): from 8 s to 20 s (both of those: bands at 320 k-points) on 16 vCPUs (AMD EPYC), summing to 51 s.", "BoltzTraP2, band interpolation and Boltzmann transport, 3 runs (8 atoms, 5 bands): from 5 s (102 irreducible k-points) to 7 s (630 irreducible k-points) on 4 vCPUs (AMD EPYC), summing to 17 s.", "Together these used 16 vCPU-minutes."]}}